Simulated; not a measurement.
{"formula": "HfTiS6", "space_group": "Pm", "property": "large polarons", "method": {"name": "r²SCAN+rVV10, by Fröhlich's model and Feynman's solution of it, from the band masses, the Born charges and the vibrations at Γ, with the response to a field in r²SCAN", "program": "dft", "known_error": "In our tests on six simple semiconductors and halides, the electrons' coupling lay within 20% of the value that follows from measurements in five (listed by Devreese, arXiv:cond-mat/0004497) and was half of it in CuCl (whose measured phonon we took from memory), and holes, edges of d or f bands and compounds of Pb, Bi or Po weren't tested."}, "notes": ["Spin–orbit coupling is left out. Where an edge is made of the levels of Hf, other than s levels, it can change that carrier's mass severalfold, and the other values change with the mass.", "Masses are in electron masses, at the polar phonons' energy from each band edge, and α is the Fröhlich coupling. The model leaves out short-range forces, which can trap a carrier whatever its α.", "Here k is in the reciprocal vectors of the cell that is given."], "caution": "Some of these results are doubtful; see the notes after them.", "structure": {"cell": {"a": 5.057, "b": 3.504, "c": 8.9, "beta": 97.42}, "sites": [["Hf", "1a", 0, 0, 0], ["Ti", "1b", 0.4307, 0.5, 0.693], ["S", "1a", 0.1906, 0, 0.5274], ["S", "1a", 0.4762, 0, 0.8937], ["S", "1a", 0.5918, 0, 0.525], ["S", "1b", 0.2493, 0.5, 0.1775], ["S", "1b", 0.8384, 0.5, 0.1812], ["S", "1b", 0.952, 0.5, 0.7899]], "relaxed_in": "r²SCAN+rVV10", "starting_structure": "a calculated one from the Open Quantum Materials Database"}, "values": {"electron_frohlich_coupling": 0.653, "electron_polaron_binding_meV": 24, "electron_polaron_mass_m_e": 1.1, "hole_frohlich_coupling": null, "hole_polaron_binding_meV": null, "hole_polaron_mass_m_e": null, "mean_longitudinal_polar_phonon_meV": 37}, "ground_state": {"method": "r²SCAN+rVV10", "program": "dft", "energy_above_hull_meV_per_atom": 11, "magnetic_order": "none"}, "notes_on_the_results": {"notes": ["ε∞ is 8.14 and ε₀ is 11.7, and 1/ε∞ − 1/ε₀, as a mean over directions, is 0.0334. The longitudinal polar modes that screen most lie between 28 and 41 meV.", "Electrons, at the zone-boundary point k = (0, 0, 0.5): the conductivity mass is 0.92, and α uses ⟨√m⟩² = 1.2. Summed over the polar modes, α is 0.65, and with a mean phonon of 37 meV the length √(ħ/2mω) is 9.2 Å. The polaron is bound by 24.2 meV, and its mass is 1.1. With the band's anisotropy, the coupling adds to the polaron's mass, to first order, as α = 1.00 would in a round band. By direction and band, the masses run from about 0.39 to 5.8 or more, so one mass stands for them only roughly.", "Holes, at Γ: the conductivity mass is 0.88, and α uses ⟨√m⟩² = 1.1. Summed over the polar modes, α is 0.67, and with a mean phonon of 37 meV the length √(ħ/2mω) is 9.5 Å. The polaron is bound by 25.2 meV, and its mass is 1.0. With the band's anisotropy, the coupling adds to the polaron's mass, to first order, as α = 0.95 would in a round band. By direction and band, the masses run from about 0.32 to 26 or more, so one mass stands for them only roughly. The conductivity mass and the polaron's mass are unsure, since they depend on how the band is interpolated and averaged between the calculated directions. The band is no ellipsoid, and by a rough estimate its warping could change the polaron's mass by over a fifth. Another valley at a point near k = (0.19, 0, −0.03), 0.06 eV further from the gap, is left out. None of these numbers for the holes counts as a value, since in some directions their band turns back short of the energy at which its mass is fitted, so that the fitted masses jump from one direction to the next.", "Each band within 0.12 eV of an edge is calculated out to 0.4 Å⁻¹ from it, and interpolated smoothly between the calculated directions. The conductivity mass is from the carriers' mean squared speed in those bands, by Boltzmann's weights. Their kT is set to two fifths of the phonons' energy, so that a parabolic band's current would be carried at that energy.", "For the coupling and the range of masses, a band is taken as a parabola in each direction, which understates α and the polaron's mass where it flattens further out. Where it doesn't reach the phonons' energy, the parabola is fitted where it comes nearest to that, and is rough. In the coupling, a split-off band counts by its Boltzmann factor at 300 K, or is left out if it's over 0.04 eV away and flat in some direction. A polaron's mass is the conductivity mass times the factor that Feynman's whole solution gives for the ellipsoid that best fits its band.", "With so narrow a calculated gap, ε∞ and a light band's mass can be far off, and the polarons' values with them.", "The remaining notes are on the crystal's structure and ground state.", "At its size, the gap in r²SCAN+rVV10 is typically 20 to 40% too narrow, by our tests, and can be under half the real one."]}, "run_times": {"this_property": ["r²SCAN+rVV10 finite-difference Γ-point phonons with their ground state (8 atoms, 150 k-points): 95 s on 16 vCPUs (AMD EPYC).", "r²SCAN DFPT permittivity and Born charges with their ground state (8 atoms, 150 k-points, 702-point k-mesh for the density and further k-points of its own for the field's response): 65 s on 16 vCPUs (AMD EPYC).", "r²SCAN+rVV10 single point with band energies, 2 runs (8 atoms, 150 k-points, bands at 105 k-points): 10 to 11 s each on 16 vCPUs (AMD EPYC).", "r²SCAN+rVV10 single point with band energies, 3 runs (8 atoms, 150 k-points, bands at 11 k-points): 9 to 13 s each on 4 vCPUs (AMD EPYC), summing to 32 s.", "Together these used 50 vCPU-minutes."]}}